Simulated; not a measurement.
{"material": "amorphous Zr₅₇Hf₃₁Sr₁₂ oxide", "family": "amorphous high-κ oxides", "design": {"base": "Zr", "second": "Hf", "second_percent": 31, "third": "Sr", "third_percent": 12, "fourth": null, "fourth_percent": 0, "nitrogen": 0}, "nominal_atomic_percent": {"Hf": 10.76, "O": 65.28, "Sr": 4.17, "Zr": 19.79}, "method": "The learned potential PET-MAD-S 1.6 cooled 6 melts of about 101 atoms (starting temperature 4300 to 4500 K) at 94 to 290 K/ps, with its pressure corrected to DFT's, to 45% of their starting temperature, and then to 300 K in a few ps. r²SCAN+rVV10 then relaxed each glass's atoms and volume at 0 K. Springs kept the hot anions from pairing. So fast a quench leaves more disorder than a real glass has, and the composition may really crystallise or unmix. VASP then calculated the cells in r²SCAN+rVV10 at one k-point, without spin. A cell counts as relaxed if no force is over 0.15 eV/Å. A learned potential proposes how the ions follow a strain or a field, and directions in which it slides are pinned. That can leave one cell's modulus a fifth too high. The moduli are Voigt's averages, an upper bound. Neighbours are counted within 1.32 times the cation's usual distance to its three nearest anions, and their means are over the cations. The mean bond length averages each kind of bond's median. The formation energy is from the elements' crystals and molecules, whose runs had their own cutoff and k-meshes, with no correction. The electrons' responses are plain r²SCAN's. The spectrum is of independent electrons on a finer mesh, with the empty bands raised by HSE06's shift. Tauc's line is fitted where α is 30,000 to 200,000 per cm, and no gap is given where it ends well below the cells' lowest transitions. The index is at 633 nm, from ε∞ in a finite field, with that spectrum's dispersion.", "check_against_measurements": {"summary": "Against measurements on dense films and bulk glasses of oxides and oxynitrides, this method's mean error, and its root-mean-square error in a change, were: density 1% low and 5% (45 cases); Young's modulus 18% low and 21% (29 cases); index 1% high and 3% (34 cases); dielectric constant κ 3% low and 37% (76 cases); Tauc gap 13% low and 23% (31 cases, and 1 with no value). Over amorphous materials of all sorts, they were 1% high and 2% for 50 bond lengths, and 1% high and 13% for 53 coordination numbers. No formation energy or thermal conductivity was compared.", "properties": {"density": {"bar": "met", "least_change_taken_as_resolved": "12%"}, "Young's modulus": {"bar": "missed, with an error in a change of 21% (23% among films), against a bar of 11% and 64% for predicting no change", "least_change_taken_as_resolved": "26%"}, "refractive index": {"bar": "missed, with an error in a change of 4.1% among films, against a bar of 3.5% and 19% for predicting no change", "least_change_taken_as_resolved": "7%"}, "dielectric constant κ": {"bar": "missed, with an error in a change of 37% (45% among films), against a bar of 15% and 90% for predicting no change", "least_change_taken_as_resolved": "57%"}, "Tauc gap": {"bar": "missed, with an error in a change of 23%, against a bar of 9% and 39% for predicting no change", "least_change_taken_as_resolved": "26%"}, "mean bond length": {"bar": "missed, with an error in a change of 2.7% among films, against a bar of 2% and 22% for predicting no change", "least_change_taken_as_resolved": "4%"}, "mean coordination number": {"bar": "missed, with an error in a change of 13% (15% among films), against a bar of 10% and 69% for predicting no change", "least_change_taken_as_resolved": "17%"}}}, "known_limit": "In the comparison with measurements, five of nine films with much La or Zr had a calculated κ of 1.6 to 1.8 times the measured one, though two of LaLuO₃ had a third too little. So a rise in κ that comes from adding either may not be real.", "density_g_per_cm3": {"mean": 6.474, "standard_error": 0.079, "cells": 6}, "youngs_modulus_gpa": {"mean": 119.63, "standard_error": 2.836, "cells": 6}, "refractive_index": {"mean": 2.079, "standard_error": 0.015, "cells": 4}, "static_dielectric_constant": {"mean": 20.077, "standard_error": 0.803, "cells": 4}, "tauc_gap_ev": {"mean": 5.259, "standard_error": 0.066, "cells": 4}, "mean_coordination": {"mean": 6.419, "standard_error": 0.045, "cells": 6}, "mean_bond_length_angstrom": {"mean": 2.181, "standard_error": 0.003, "cells": 6}, "formation_energy_ev_per_atom": {"mean": -3.658, "standard_error": 0.005, "cells": 6}, "reuss_lower_bound_on_youngs_modulus_gpa": 108.749, "neighbours": {"Hf": {"O": {"number": 6.123, "median_distance_angstrom": 2.091}}, "O": {"Hf": {"number": 1.008, "median_distance_angstrom": 2.091}, "Sr": {"number": 0.471, "median_distance_angstrom": 2.601}, "Zr": {"number": 1.934, "median_distance_angstrom": 2.125}}, "Sr": {"O": {"number": 7.44, "median_distance_angstrom": 2.601}}, "Zr": {"O": {"number": 6.367, "median_distance_angstrom": 2.125}}}, "spectrum": {"note": "Near and below the gap it includes the defect states that so fast a quench leaves.", "photon_energy_ev": [4.3, 4.8, 5.3, 5.8, 6.3, 6.8, 7.3, 7.8, 8.3], "epsilon_2": [0.0, 0.0, 0.057, 0.494, 1.689, 3.32, 4.548, 5.271, 5.468]}, "notes_on_the_results": {"remarks": ["1 of the 6 melts showed Bragg peaks at first, and ended amorphous only when cooled again, faster.", "HSE06's highest filled and lowest empty levels at Γ, which may be a defect's, lie 5.05, 5.03, 5.16, 5.31 eV apart in the cells. It puts the six levels on each side of the gap 1.13 eV further apart, on average, than r²SCAN does.", "Tauc's line is fitted to the cells' mean r²SCAN spectrum of independent electrons, raised by that much, where α is 30,000 to 200,000 cm⁻¹. α first reaches 10,000 cm⁻¹ at 5.40 eV and 100,000 cm⁻¹ at 6.00 eV.", "The cells' own indices are 2.112, 2.042, 2.094, 2.068, and those cells' mean density is 6.406 g/cm³."]}, "run_times": ["melt and quench on the learned potential PET-MAD-S 1.6 (with VASP's single points, to correct its pressure), 6 runs (100 to 101 atoms): 5,103 to 11,406 s each on 4 vCPUs (AMD EPYC).", "r²SCAN+rVV10 relaxation in VASP, 6 runs (100 to 101 atoms): 336 to 1,282 s each on 16 vCPUs (AMD EPYC).", "r²SCAN response to a field in VASP, 4 runs (100 to 101 atoms): 1,116 to 3,236 s each on 16 vCPUs (AMD EPYC, Intel Xeon).", "r²SCAN+rVV10 force constants in VASP, 4 runs (100 to 101 atoms): 520 to 1,169 s each on 16 vCPUs (AMD EPYC, Intel Xeon).", "r²SCAN+rVV10 elastic constants in VASP, 6 runs (100 to 101 atoms): 940 to 1,561 s each on 16 vCPUs (AMD EPYC).", "HSE06 levels in VASP, 4 runs (100 to 101 atoms): 239 to 316 s each on 16 vCPUs (AMD EPYC).", "r²SCAN optical spectrum in VASP, 4 runs (100 to 101 atoms): 632 to 1,323 s each on 16 vCPUs (AMD EPYC)."]}